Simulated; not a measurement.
{"formula": "Fe7O8", "space_group": "P-1", "property": "magnetic ground state among collinear orders", "method": {"name": "r²SCAN+U (U = 2.5 eV on Fe)", "program": "dft", "known_error": "On oxides and halides with a U in our tests, it told rightly whether a magnet has a net moment or is an antiferromagnet in 158 of 184, missed measured ordered moments by 0.3 μB on average, and gave an order to 10 of 11 that really have none. Its competing phases and elements may have used one too. Put on one zero, their energies agreed within 0.13 meV per atom in nine of ten, but about one magnetic run in fifty ended in another state."}, "notes": ["The moments are spins alone, and a site's is that within a sphere whose radius is about 0.4 of its atom's shortest bond.", "A label such as Fe1 counts that element's sites, in the structure's order.", "In our tests on oxides, the gap in r²SCAN with a U missed measured ones by 0.5 eV on average, and was about as often too wide as too narrow."], "caution": "Some of these results are doubtful; see the notes after them.", "values": {"magnetic_order": "ferrimagnetic", "kind_of_order_is_decided_in_this_method": true, "net_moment_μB_per_formula_unit": 4.0, "magnetisation_T": 0.29, "site_moments_μB": {"Fe1": -3.42, "Fe2": 3.97, "Fe3": -3.94, "Fe4": 3.43, "Fe5": 3.96, "Fe6": -3.94, "Fe7": 3.42, "Fe8": -3.49, "Fe9": 3.43, "Fe10": -3.42, "Fe11": 3.42, "O1": -0.08, "O2": 0.09, "O3": 0.05, "O4": 0.04, "O5": 0.07, "O6": 0.04, "O7": -0.07, "O8": 0.1}, "list_of_orders": [{"order": "the ground state's order (spins opposed in none of the Fe1–Fe10 pairs at 3.00 Å, none of the Fe7–Fe9 pairs at 3.00 Å, all of the Fe11–Fe8 pairs at 3.01 Å, all of the Fe3–Fe9 pairs at 3.01 Å, all of the Fe11–Fe6 pairs at 4.22 Å, all of the Fe10–Fe4 pairs at 4.22 Å and all of the Fe8–Fe9 pairs at 4.24 Å)", "energy_meV_per_magnetic_atom": -39}, {"order": "spins opposed in all of the Fe1–Fe10 pairs at 3.00 Å, all of the Fe7–Fe9 pairs at 3.00 Å, none of the Fe11–Fe8 pairs at 3.01 Å, none of the Fe3–Fe9 pairs at 3.01 Å, all of the Fe11–Fe6 pairs at 4.22 Å, all of the Fe10–Fe4 pairs at 4.22 Å and all of the Fe8–Fe9 pairs at 4.24 Å", "energy_meV_per_magnetic_atom": -37}, {"order": "spins opposed in none of the Fe1–Fe10 pairs at 3.00 Å, none of the Fe7–Fe9 pairs at 3.00 Å, all of the Fe11–Fe8 pairs at 3.01 Å, none of the Fe3–Fe9 pairs at 3.01 Å, all of the Fe11–Fe6 pairs at 4.22 Å, all of the Fe10–Fe4 pairs at 4.22 Å and all of the Fe8–Fe9 pairs at 4.24 Å", "energy_meV_per_magnetic_atom": -32}, {"order": "parallel spins", "energy_meV_per_magnetic_atom": 0}]}, "structure": {"cell": {"a": 6.045, "b": 6.045, "c": 10.505, "alpha": 74.01, "beta": 73.46, "gamma": 60.71}, "sites": [["Fe", "1a", 0, 0, 0], ["Fe", "1b", 0, 0, 0.5], ["Fe", "1c", 0, 0.5, 0], ["Fe", "1d", 0.5, 0, 0], ["Fe", "1e", 0.5, 0.5, 0], ["Fe", "1f", 0.5, 0, 0.5], ["Fe", "1g", 0, 0.5, 0.5], ["Fe", "1h", 0.5, 0.5, 0.5], ["Fe", "2i", 0.2408, 0.2589, 0.2512], ["Fe", "2i", 0.251, 0.7552, 0.7514], ["Fe", "2i", 0.254, 0.752, 0.2505], ["O", "2i", 0.1161, 0.1486, 0.1183], ["O", "2i", 0.1229, 0.6558, 0.6218], ["O", "2i", 0.1305, 0.1276, 0.6073], ["O", "2i", 0.1417, 0.6378, 0.1151], ["O", "2i", 0.3516, 0.8814, 0.3812], ["O", "2i", 0.3666, 0.3745, 0.893], ["O", "2i", 0.3819, 0.3577, 0.3821], ["O", "2i", 0.3988, 0.8351, 0.8742]], "relaxed_in": "r²SCAN+U (U = 2.5 eV on Fe)", "starting_structure": "a calculated one from the Materials Project"}, "ground_state": {"method": "r²SCAN+U", "program": "dft", "energy_above_hull_meV_per_atom": 69}, "notes_on_the_results": {"notes": ["By their coarse meshes of k-points, the list's energies can be several meV off.", "The lowest calculated mixture of competing phases rests on the fitted energy of Fe, with which that metal's compounds are usually off by 0.1 eV for each of its atoms, and seldom by over 0.3. Alloys and other metal-rich compounds of Fe are left out in r²SCAN+U, and one of them might lower the mixture.", "Spins are parallel out to 3.00 Å, and opposed in all of the Fe1–Fe4 pairs at 3.02 Å and in all of the Fe2–Fe6 pairs at 3.02 Å. The pairs that O bridges at over 140° are Fe–O–Fe at 4.22 to 4.36 Å (169 to 180°), all opposed.", "This is the lowest state found from 94 collinear starts. The list's distances and energies, per Fe, are from rougher runs with fewer k-points, on the structure relaxed from parallel spins. With the two compared states relaxed and with the full k-points, this state lies 42 meV per Fe below parallel spins. The list leaves out further states, from −32 up.", "The electrons with a U may settle in several states, and this is the lowest that a search found in this cell."]}}